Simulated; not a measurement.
{"formula": "Cs2BiInBr6", "space_group": "P2_1/c", "property": "spin–orbit splittings at the band edges", "method": {"name": "r²SCAN with spin–orbit coupling", "program": "dft", "known_error": "In our tests on 11 semiconductors with no atom heavier than tellurium, r²SCAN's split-off energies were typically 5% under the measured ones (in Carrier and Wei, arXiv:cond-mat/0403409), while its gaps are usually too narrow, and its spin splittings have had only one test against measurement (Sakano et al., arXiv:1205.3005)."}, "notes": ["The bands, and so the gap, were made self-consistent with spin–orbit coupling, with no atom moved.", "The crystal has an inversion, which with time reversal keeps every level twofold, so no band's spins are split.", "The remaining notes are on the crystal's structure and ground state.", "The ground state's two gaps alone don't show whether spin–orbit coupling has inverted the bands.", "Without spin–orbit coupling, the gap in r²SCAN+rVV10 of a compound of Pb, Bi or Po can be far wider than the real one, as it is in PbTe and Bi₂Te₃.", "With spin–orbit coupling a gap in r²SCAN+rVV10 is usually too narrow, unless the bands are inverted, so it needn't be nearer the real one than the gap without."], "caution": "Some of these results are doubtful; see the notes after them.", "values": {"r²SCAN_gap_without_the_coupling_eV": 1.23, "r²SCAN_gap_with_the_coupling_eV": 0.29, "valence_top_at": "Γ", "conduction_bottom_at": "Γ", "valence_spin_splitting_meV": 0, "valence_spin_splitting_coefficient_α_eV_Å": 0, "conduction_spin_splitting_meV": 0, "conduction_spin_splitting_coefficient_α_eV_Å": 0}, "structure": {"cell": {"a": 7.873, "b": 8.494, "c": 14.175, "beta": 124.13}, "sites": [["Cs", "4e", 0.2213, 0.0694, 0.7479], ["Bi", "2a", 0, 0, 0], ["In", "2d", 0.5, 0, 0.5], ["Br", "4e", 0.1547, 0.2124, 0.4699], ["Br", "4e", 0.268, 0.685, 0.4676], ["Br", "4e", 0.301, 0.0045, 0.2412]], "relaxed_in": "r²SCAN+rVV10", "starting_structure": "a calculated one from the Alexandria database"}, "ground_state": {"method": "r²SCAN+rVV10", "program": "dft", "energy_above_hull_meV_per_atom": 66, "magnetic_order": "none"}, "notes_on_the_results": {"notes": ["In so narrow a gap the coupling may have inverted the bands, which this calculation doesn't check.", "Without the coupling, neither edge is a threefold level that lies clear of the other bands, so no split-off energy is given."]}, "run_times": {"this_property": ["r²SCAN single point (20 atoms, 12 k-points): 18 s on 4 vCPUs (Intel Xeon).", "r²SCAN single point (20 atoms, 60 k-points): 9 s on 16 vCPUs (AMD EPYC).", "r²SCAN single point with band energies, 2 runs (20 atoms, 12 k-points): 7 s (bands at 11 k-points) and 12 s (bands at 55 k-points) on 16 vCPUs (AMD EPYC).", "r²SCAN+SOC single point with band energies (20 atoms, 12 k-points, with a search for the band edges over many further k-points): 14 s on 16 vCPUs (AMD EPYC).", "Together these used 12 vCPU-minutes."]}}